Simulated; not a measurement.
{"formula": "YSi3", "space_group": "I4/mmm", "property": "relaxed structure and formation energy", "method": {"name": "r²SCAN", "program": "dft", "known_error": "On alloys and other crystals with few anions or none in our tests, it missed measured formation enthalpies by 0.05 eV per atom and volumes by 1.5% on average."}, "notes": ["A learned potential took the relaxation's first steps, and DFT finished it. No distortion of lower symmetry was looked for, except any that an order of spins or orbitals brings, so the crystal may be unstable against one.", "The hull is built from a list of measured and predicted phases of these elements, in the same method. Most of those were relaxed by a learned potential and then loosely by DFT, which in a few left the potential's cell as it was.", "In our tests the cohesive energies of 22 transition metals missed by 0.4 eV per atom on average, and a compound carries its elements' errors in proportion.", "The states at the Fermi level are averaged over about 0.1 eV.", "A label such as Y1 counts that element's sites, in the structure's order.", "The formation energy is relative to hcp Y (ferromagnetic in r²SCAN, unlike the real metal; the moments lower it by about 40 meV per atom) and diamond Si.", "A real form can lie above another if it is made at high pressure or temperature. DFT can also misrank two forms, as r²SCAN puts rutile above anatase, and hcp Co above bcc."], "values": {"formation_energy_eV_per_atom": -0.322, "energy_above_hull_meV_per_atom": 161, "cohesive_energy_eV_per_atom": 4.85, "band_gap_eV": 0.0, "states_at_fermi_level_per_eV_per_atom": 0.34, "unenhanced_sommerfeld_coefficient_mJ_per_K2_per_mol_of_atoms": 0.79, "density_g_per_cm3": 4.07, "volume_Å3_per_atom": 17.66, "magnetic_order": "none", "dimensions_of_bonding": 3, "is_polar": false, "nearest_neighbours_Å": {"Si–Si": 2.4, "Y–Si": 2.98}, "neighbours": {"Y1": "12 Si (4 at 2.98 and 8 at 3.04 Å)", "Y2": "12 Si (4 at 3.01, 4 at 3.05 and 4 at 3.26 Å)", "Si1": "5 Si (1 at 2.47 and 4 at 2.56 Å) and 4 Y (2 at 2.98 and 2 at 3.01 Å)", "Si2": "5 Si (1 at 2.40, 2 at 2.56 and 2 at 2.70 Å) and 4 Y (2 at 3.04, 1 at 3.05 and 1 at 3.26 Å)"}, "shortest_distances_of_other_pairs_Å": {"Y–Y": 3.71}, "lowest_mixture_of_other_formulas": [{"formula": "Y3Si5", "space_group": "P-62c", "share_of_atoms": 0.667, "formation_energy_eV_per_atom": -0.725, "structure_is_from": "our own calculations"}, {"formula": "Si", "share_of_atoms": 0.333}], "energy_above_that_mixture_meV_per_atom": 161}, "structure": {"cell": {"a": 7.212, "c": 10.865}, "sites": [["Y", "4d", 0, 0.5, 0.25], ["Y", "4e", 0, 0, 0.1707], ["Si", "8i", 0.3287, 0, 0], ["Si", "16m", 0.187, 0.187, 0.3896]], "relaxed_in": "r²SCAN", "before_relaxation": {"source": "a calculated one from the Materials Project", "space_group": "I4/mmm", "cell": {"a": 7.234, "c": 10.852}, "sites": [["Y", "4d", 0, 0.5, 0.25], ["Y", "4e", 0, 0, 0.171], ["Si", "8i", 0.3283, 0, 0], ["Si", "16m", 0.1863, 0.1863, 0.3879]]}}, "notes_on_the_results": {"notes": ["Another structure of this formula, one built by analogy with a form of YGe₃, in space group Cmcm, lies 19 meV per atom below the crystal. That structure has a formation energy of −0.341 eV per atom and 19.0 Å³ per atom, and is listed with 8 atoms in its primitive cell. On its own mesh of k-points, that structure's gap is zero in r²SCAN.", "The relaxed crystal is itself among the listed phases, one from the Materials Project, and the Materials Project or the COD lists a sample in its space group.", "No moments survive from a start with parallel spins."]}, "run_times": {"relaxation_and_ground_state": ["r²SCAN single point, 4 runs (16 atoms): from 5 s (5×5×5 k-mesh, light settings) to 16 s (75 k-points, spin-polarised) on 4 vCPUs (AMD EPYC), summing to 43 s.", "r²SCAN relaxation, 2 runs (16 atoms, 5 steps): 17 s (5×5×5 k-mesh) and 26 s (7×7×7 k-mesh) on 16 vCPUs (AMD EPYC).", "r²SCAN single point with band energies (16 atoms, 200 k-points, bands at 94 k-points): 9 s on 16 vCPUs (AMD EPYC).", "Together these used 17 vCPU-minutes."]}}